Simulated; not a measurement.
{"formula": "CePu2O6", "space_group": "P-3m1", "property": "refractive index and optical absorption", "method": {"name": "r²SCAN by independent particles, moved to HSE06's gap, without excitons, local fields, phonons or spin–orbit coupling", "program": "dft", "known_error": "In our test on PbTe, whose gap spin–orbit coupling nearly closes, this method falsely made it a solar cell of 28% efficiency."}, "notes": ["Spin–orbit coupling, which is left out, splits a partly filled f shell, and may change the gap and this spectrum markedly.", "The onsets share the error of HSE06's gap. We have no test on such magnets, and in our tests on four magnetic dioxides of actinides HSE06 missed the measured gap by 0.3 eV on average.", "The remaining notes are on the crystal's structure and ground state.", "A partly filled 5f shell has several states in r²SCAN, and a calculation can end in one that is up to 0.1 eV per atom above the lowest, with another gap and another ranking of the magnetic orders.", "r²SCAN puts the filled 5f levels of plutonium too high and the empty ones too low, so the real gap may be much wider than r²SCAN's, as it was by 1.5 to 2 eV in our tests of three dioxides.", "With spin–orbit coupling a gap in r²SCAN is usually too narrow, so it needn't be nearer the real one than the gap without.", "r²SCAN can choose the wrong magnetic order, or give one to a crystal that really has none."], "caution": "Some of these results are doubtful; see the notes after them.", "structure": {"cell": {"a": 3.814, "c": 9.447}, "sites": [["Ce", "1a", 0, 0, 0], ["Pu", "2d", "1/3", "2/3", 0.3333], ["O", "2c", 0, 0, 0.2537], ["O", "2d", "1/3", "2/3", 0.0845], ["O", "2d", "1/3", "2/3", 0.5863]], "relaxed_in": "r²SCAN", "starting_structure": "a calculated one from the Alexandria database"}, "values": {"refractive_index_at_long_wavelengths": 2.42, "electronic_permittivity": 5.84, "refractive_index_at_589_nm": 2.63, "refractive_index_at_589_nm_by_polarisation": {"across c": 2.63, "along c": 2.61}, "birefringence_at_long_wavelengths": 0.055, "birefringence_at_589_nm": 0.029, "abbe_number": null, "onset_of_direct_absorption_at_1_per_μm_eV": 2.53, "onset_above_band_gap_eV": 0.39, "onset_of_direct_absorption_at_10_per_μm_eV": 2.65, "direct_absorption_at_589_nm_per_μm": 0, "efficiency_of_an_ideal_solar_cell_0.5_μm_thick_by_direct_absorption_percent": 9.8}, "ground_state": {"method": "r²SCAN", "program": "dft", "energy_above_hull_meV_per_atom": 3, "magnetic_order": "ferromagnetic", "kind_of_order_is_decided_in_this_method": false}, "notes_on_the_results": {"notes": ["Spin–orbit coupling takes much of r²SCAN's gap, so this spectrum, which lacks it, may be far from the real one.", "Every transition is moved up by 1.65 eV, which makes the least direct gap 2.49 eV, as in HSE06. The band gap in HSE06 is 2.14 eV, and without phonons nothing is absorbed between the two.", "The transition across r²SCAN's least direct gap, at A, is weak: its Kane energy 2|p|²/m is 0.03 eV, as a mean over polarisations (0.04 across c and 0.00 along c). That is summed over the 2 transitions within about 0.03 eV of the lowest. No transition at that point up to 3.0 eV higher has a mean Kane energy of 1 eV.", "The polarisations' onsets lie close together: their spread, from where one reaches 1 per μm to where all do, is 0.06 eV.", "Up to 9 eV, the mean ε₂, smoothed by 0.1 eV, has peaks of 4.1 at 3.1 eV, 4.4 at 4.7 eV and 5.2 at 6.9 eV.", "The mean index rises by 0.3951 from 656 to 486 nm, for an Abbe number of 4.1, which doesn't count, since the crystal absorbs at or near those wavelengths.", "Sunlight (AM1.5G) offers 11.7 mA/cm² above the band gap of 2.14 eV, of which a film 500 nm thick on a mirror, with no reflection at its front, absorbs 5.9 by direct transitions. With only the radiative loss of a perfect absorber with that gap, a film's efficiency would be 9.8%. With so indirect a gap a real film also absorbs with a phonon's help, as silicon does, and could be far more efficient. That is as uncertain as the absorption near the edge.", "The shift exceeds the gap that it corrects, so the strength of the absorption near the edge is uncertain. Where that absorption is strong, the index is uncertain too, even at long wavelengths. In a magnet one shift for all transitions is crude, and those within an ion's own shell, which colour many such crystals, are missing. With Pu, spin–orbit coupling could lower the edge by anything from almost nothing to about 1.2 eV, and no value from this spectrum is corrected for that. If p, d or f levels of Pu form a band edge, spin–orbit coupling mixes them, which can brighten a weak or forbidden transition, though not one that parity forbids. r²SCAN misplaces the f levels of Ce and Pu, so the transitions from or to them are unreliable.", "The remaining notes are on the crystal's structure and ground state.", "The ground state's moments on plutonium are the spins alone, without the orbital moments that spin–orbit coupling brings. The real moments on plutonium, and their order, may be quite different, or they may vanish.", "The magnetic order is undecided, since the lowest states are too close to rank with confidence.", "The gap depends on the order: in r²SCAN and on the same k-points, another state, with opposed spins and no net moment, has a gap that is 0.13 eV wider."]}, "run_times": {"this_property": ["HSE06 single point with band energies (9 atoms, 72 k-points, bands at 1 k-point, spin-polarised): 1.7 min on 16 vCPUs (Intel Xeon).", "PBEsol+U single point, 2 runs (9 atoms, 36 k-points, spin-polarised): 12 to 23 s each on 4 vCPUs (Intel Xeon).", "PBEsol+U search for the lowest filling of the orbitals (9 atoms, 36 k-points, spin-polarised, light settings): 2.4 min on 4 vCPUs (Intel Xeon).", "HSE06 single point with band energies, with its SCF unconverged, 2 runs (9 atoms, 72 k-points, bands at 1 k-point, spin-polarised): 76 s to 3.0 min each on 16 vCPUs (Intel Xeon).", "r²SCAN single point with independent-particle optics, 2 runs (9 atoms, 400 k-points, spin-polarised): 98 s (1 k-point for the optics, 49 empty bands) and 28 min (63 empty bands, k·p interpolation between the k-points) on 4 vCPUs (Intel Xeon).", "Together these used 3.8 vCPU-hours."]}}